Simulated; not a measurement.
{"formula": "MgHgTe2", "space_group": "R3m", "property": "effective masses", "method": {"name": "r²SCAN+rVV10 without spin–orbit coupling or phonons, as the bare bands' conductivity masses, averaged over each edge's carriers at 300 K", "program": "The DFT code and BoltzTraP2 26.3.1", "known_error": "In our tests against HSE06 with spin–orbit coupling, r²SCAN's mean masses were 8% off for the electrons of 12 semiconductors and 13% off for the holes of nine, which were mostly too light."}, "notes": ["A carrier's mass is the harmonic mean over directions.", "The distance to the next band is the least at one k-point, among the states within 0.1 eV of the edge.", "Spin–orbit coupling on its heavy atoms can change the masses markedly.", "Spin–orbit coupling splits a degenerate valence top, and can make the holes' density-of-states mass lighter.", "The remaining notes are on the crystal's structure and ground state.", "The ground state's two gaps alone don't show whether spin–orbit coupling has inverted the bands.", "Without spin–orbit coupling, a narrow gap in r²SCAN+rVV10 of a compound of Sb, Te, Hg or Tl can be too wide as well as too narrow.", "With spin–orbit coupling a gap in r²SCAN+rVV10 is usually too narrow, unless the bands are inverted, so it needn't be nearer the real one than the gap without."], "structure": {"cell": {"a": 4.599, "c": 22.306}, "sites": [["Mg", "3a", 0, 0, 0], ["Hg", "3a", 0, 0, 0.4982], ["Te", "3a", 0, 0, 0.371], ["Te", "3a", 0, 0, 0.8746]], "relaxed_in": "r²SCAN+rVV10", "starting_structure": "a calculated one from the Alexandria database"}, "values": {"electron_mass_mₑ": 0.075, "electron_masses_by_direction_mₑ": {"in the ab plane": 0.063, "along c": 0.12}, "electron_density_of_states_mass_mₑ": 0.072, "effective_density_of_conduction_states_at_300_K_per_cm3": 4.8e+17, "conduction_bottom_at": "Γ", "distance_to_the_next_conduction_band_eV": 2.06, "hole_mass_mₑ": 0.55, "hole_masses_by_direction_mₑ": {"in the ab plane": 0.4, "along c": 2.3}, "hole_density_of_states_mass_mₑ": 1.3, "effective_density_of_valence_states_at_300_K_per_cm3": 3.6e+19, "valence_top_at": "Γ", "distance_to_the_next_valence_band_eV": 0.0}, "ground_state": {"method": "r²SCAN+rVV10", "program": "dft", "energy_above_hull_meV_per_atom": 11, "magnetic_order": "none"}, "notes_on_the_results": {"notes": ["Two bands meet at the valence top."]}, "run_times": {"this_property": ["r²SCAN+rVV10 single point with band energies, 5 runs (4 atoms, 196 k-points): from 8 s (bands at 1 k-point) to 24 s (bands at 252 k-points) on 4 vCPUs (AMD EPYC), summing to 80 s.", "r²SCAN+rVV10 single point with band energies, 2 runs (4 atoms, 196 k-points, bands at 320 k-points): 10 to 16 s each on 16 vCPUs.", "BoltzTraP2, band interpolation and Boltzmann transport (4 atoms, 4 bands, 656 irreducible k-points): 29 s on 4 vCPUs (AMD EPYC).", "Together these used 14 vCPU-minutes."]}}